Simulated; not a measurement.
{"formula": "K2AtCl", "space_group": "R-3m", "property": "refractive index and optical absorption", "method": {"name": "r²SCAN with spin–orbit coupling, by independent particles, with the shift that would give HSE06's gap without the coupling, and without excitons, local fields or phonons", "program": "dft", "known_error": "In our tests it missed 15 measured gaps of compounds of Tl, Pb or Bi by 0.4 eV on average, mostly too low, and eight refractive indices were 4% too high."}, "notes": ["Each transition is smeared by 0.1 eV, which limits how well an onset is placed.", "The onsets rest on HSE06's gap, which is too narrow in such halides, and leave out excitons, which lower a real edge and so take back part of that error. In our tests on five, that gap lay from 1.5 eV under the measured edge of absorption to 0.3 above it.", "The remaining notes are on the crystal's structure and ground state.", "Nearly all the compounds of At from which the hull is built are copies of like elements' compounds, so a missing competing phase is likelier than usual.", "Spin–orbit coupling, left out unless a result names it, is strong in At. In our r²SCAN tests it raised four astatides' formation energies by 0.2 eV per At atom, lowered KAtF₄'s by as much, and narrowed the astatides' gaps by up to 0.9 eV.", "The gap in r²SCAN+rVV10 is typically 20 to 30% too narrow, by our tests.", "With spin–orbit coupling a gap in r²SCAN+rVV10 is usually too narrow, so it needn't be nearer the real one than the gap without."], "values": {"refractive_index_at_long_wavelengths": 1.74, "electronic_permittivity": 3.01, "refractive_index_at_589_nm": 1.78, "refractive_index_at_589_nm_by_polarisation": {"across c": 1.78, "along c": 1.79}, "birefringence_at_long_wavelengths": 0.008, "birefringence_at_589_nm": 0.006, "abbe_number": 20, "onset_of_direct_absorption_at_1_per_μm_eV": 3.29, "onset_above_band_gap_eV": 0.16, "onset_of_direct_absorption_at_10_per_μm_eV": 5.03, "direct_absorption_at_589_nm_per_μm": 0, "efficiency_of_an_ideal_solar_cell_0.5_μm_thick_by_direct_absorption_percent": 2.2}, "structure": {"cell": {"a": 4.722, "c": 23.387}, "sites": [["K", "6c", 0, 0, 0.2376], ["At", "3a", 0, 0, 0], ["Cl", "3b", 0, 0, 0.5]], "relaxed_in": "r²SCAN+rVV10", "starting_structure": "a guess, made by putting other elements into another crystal's structure, with its cell estimated from like compounds, by learned potentials and a fit to DFT's volumes"}, "ground_state": {"method": "r²SCAN+rVV10", "program": "dft", "energy_above_hull_meV_per_atom": 26, "magnetic_order": "none"}, "notes_on_the_results": {"notes": ["Every transition is moved up by 0.36 eV, which without the coupling would make the least direct gap 3.99 eV, as in HSE06. The coupling narrows r²SCAN's least direct gap by 0.85 eV, to 2.78 eV, which the shift makes 3.14 eV. It narrows r²SCAN's band gap by 0.85 eV, and the same change turns the 3.99 eV in HSE06 into 3.14 eV.", "Some polarisation reaches 1 per μm at 3.22 eV, and at 3.84 eV all of them do, a spread of 0.63 eV. By axis, it is first reached at 3.22 eV across c and 3.84 eV along c.", "Up to 10 eV, the mean ε₂, smoothed by 0.1 eV, has peaks of 3.9 at 5.9 eV and 4.5 at 8.3 eV.", "Sunlight (AM1.5G) offers 1.2 mA/cm² above the band gap of 3.14 eV, of which a film 500 nm thick on a mirror, with no reflection at its front, absorbs 0.8. With only the radiative loss of a perfect absorber with that gap, a film's efficiency would be 2.2%.", "Without the coupling, by the same functional and shift, absorption would reach 1 per μm at 4.05 eV, which is 0.06 eV above its band gap of 3.99 eV; the spread between polarisations would be 0.81 eV; the index at 589 nm would be 1.76; the Abbe number would be 25.6; a film's efficiency would be 0.0%."]}, "run_times": {"this_property": ["r²SCAN single point, 2 runs (4 atoms): 4 s (64 k-points) and 6 s (256 k-points) on 4 vCPUs (Intel Xeon).", "r²SCAN single point with band energies, 2 runs (4 atoms, 64 k-points): 4 s (bands at 7 k-points) and 8 s (bands at 48 k-points) on 4 vCPUs (Intel Xeon).", "HSE06 single point (4 atoms, 32 k-points): 14 s on 16 vCPUs (Intel Xeon).", "r²SCAN+SOC single point with band energies (4 atoms, 64 k-points, with a search for the band edges over many further k-points): 20 s on 16 vCPUs (Intel Xeon).", "r²SCAN+SOC single point with independent-particle optics (4 atoms, 108 k-points, 13,500-point k-mesh for the optics, 54 empty bands): 22 min on 16 vCPUs (Intel Xeon).", "r²SCAN single point with independent-particle optics (4 atoms, 108 k-points, 13,500-point k-mesh for the optics, 27 empty bands): 1.9 min on 16 vCPUs (Intel Xeon).", "r²SCAN single point with independent-particle optics (4 atoms, 108 k-points, 27 empty bands, k·p interpolation between the k-points): 66 s on 4 vCPUs (Intel Xeon).", "Together these used 6.7 vCPU-hours."]}}